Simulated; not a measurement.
{"formula": "Ca2Zn3Ga4Sn", "space_group": "P-4m2", "property": "Mössbauer parameters", "of": {"nucleus": "119Sn"}, "method": {"name": "r²SCAN", "program": "dft", "known_error": "In our tests its isomer shifts missed 27 measured ones by 0.12 mm/s on average, and its splittings were typically a quarter off, and too large for tin(II)."}, "notes": ["The parameters are for atoms at rest. Velocities are for the γ ray of 23.87 keV. The splitting has the sign of eQVzz, for the excited level's tabulated quadrupole moment Q of −132 mb (Stone, IAEA, INDC(NDS)-0833, 2021).", "The isomer shift is against CaSnO₃ or SnO₂, from the density at the nucleus by a straight line that is fitted to the measured shifts of 27 sites. How well it ranks similar crystals hasn't been tested.", "Spin–orbit coupling is left out, which can move the gradients at and beside Sn. In our tests it moved some heavy elements' by next to nothing, and Bi's in Bi₂Se₃ by over half.", "The remaining notes are on the crystal's structure and ground state.", "r²SCAN puts grey tin, the reference for Sn, about 0.1 eV per atom too far below white tin, the metal (against the real difference in Mehl et al., arXiv:2010.07168). So a metal's formation energy can be about 0.1 eV too high for each Sn atom, as our fit to measured intermetallics also finds, with a wide scatter. That changes its energy above the hull only where elemental Sn is a competing phase."], "structure": {"cell": {"a": 4.222, "c": 11.211}, "sites": [["Ca", "2g", 0, 0.5, 0.2657], ["Zn", "1a", 0, 0, 0], ["Zn", "2g", 0, 0.5, 0.631], ["Ga", "1c", 0.5, 0.5, 0.5], ["Ga", "1d", 0, 0, 0.5], ["Ga", "2g", 0, 0.5, 0.8483], ["Sn", "1b", 0.5, 0.5, 0]], "relaxed_in": "r²SCAN", "starting_structure": "a calculated one from the Alexandria database"}, "values": {"sites": {"Sn": {"isomer_shift_mm_per_s": 1.89, "quadrupole_splitting_mm_per_s": 0.61, "Vzz_1e21_V_per_m2": -7.35, "asymmetry": 0, "Vzz_axis": "along c"}}}, "ground_state": {"method": "r²SCAN", "program": "dft", "energy_above_hull_meV_per_atom": 51, "magnetic_order": "none"}, "notes_on_the_results": {"notes": ["By Löwdin's projections, Sn's valence shell holds 1.26 s and 2.85 p electrons, of which the p orbital along the axis of Vzz holds 0.94 electrons, and the two across it 0.95 each on average. These counts move charge from anions to cations, so they compare only between sites with like neighbours, and to about 0.03 electron. In our tests an imbalance of under 0.2 electron followed the gradient poorly. In a few test crystals an s electron was worth about +3.6 mm/s of shift, and a p electron −0.4."]}, "run_times": {"this_property": ["r²SCAN single point with electric field gradients, 2 runs (10 atoms): 16 s (968 k-points) and 23 s (1,960 k-points) on 16 vCPUs (AMD EPYC).", "r²SCAN single point (10 atoms, 432 k-points): 37 s on 4 vCPUs (AMD EPYC).", "Together these used 13 vCPU-minutes."]}}